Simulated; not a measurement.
{"formula": "C24H22Cl2N4O6", "space_group": "P-1", "property": "electric field gradients and quadrupole couplings", "method": {"name": "r²SCAN+rVV10", "program": "dft", "known_error": "In our tests on 74 crystals, 83 quadrupole couplings of various elements lay typically 10% from the measured ones, and within 25% four times in five, though small ones can be far off."}, "notes": ["The gradients are for atoms at rest. Vzz is the tensor's principal value of largest size. A coupling is the size of eQVzz/h, for the isotope's tabulated quadrupole moment Q (Stone, IAEA, INDC(NDS)-0833, 2021). A site's number counts its element's sites in the structure's order.", "Our tests had no ²H, and no ¹⁴N in a molecule. Where water or a CH₃, NH₃ or NH₄ group turns, a measured coupling is an average, and can be far smaller."], "caution": "Some of these results are doubtful; see the notes after them.", "structure": {"cell": {"a": 4.9, "b": 8.575, "c": 13.45, "alpha": 97.77, "beta": 92.02, "gamma": 101.84}, "sites": [["C", "2i", 0.0435, 0.4625, 0.2843], ["C", "2i", 0.0285, 0.3322, 0.5731], ["C", "2i", 0.0801, 0.3976, 0.6742], ["C", "2i", 0.1684, 0.5062, 0.8772], ["C", "2i", 0.1546, 0.2095, 0.5324], ["C", "2i", 0.2585, 0.3367, 0.7346], ["C", "2i", 0.3005, 0.0077, 0.0757], ["C", "2i", 0.3568, 0.7338, 0.6858], ["C", "2i", 0.3343, 0.1513, 0.5937], ["C", "2i", 0.3875, 0.2135, 0.6945], ["C", "2i", 0.3887, 0.8633, 0.0496], ["C", "2i", 0.3938, 0.1447, 0.03], ["H", "2i", 0.1107, 0.6211, 0.4739], ["H", "2i", 0.1091, 0.3534, 0.1357], ["H", "2i", 0.114, 0.1609, 0.4534], ["H", "2i", 0.2021, 0.5464, 0.9575], ["H", "2i", 0.2673, 0.487, 0.3048], ["H", "2i", 0.4009, 0.8573, 0.6698], ["H", "2i", 0.4373, 0.7348, 0.7629], ["H", "2i", 0.4388, 0.355, 0.8812], ["H", "2i", 0.4351, 0.0561, 0.5627], ["H", "2i", 0.4624, 0.6608, 0.6331], ["H", "2i", 0.4709, 0.8297, 0.2574], ["O", "2i", 0.0614, 0.6791, 0.6738], ["O", "2i", 0.3034, 0.7374, 0.0869], ["O", "2i", 0.3186, 0.2759, 0.0485], ["N", "2i", -0.0025, 0.5681, 0.8249], ["N", "2i", 0.3048, 0.3997, 0.8362], ["Cl", "2i", 0.0618, 0.0164, 0.1677]], "relaxed_in": "r²SCAN+rVV10", "starting_structure": "a measured one from the Crystallography Open Database"}, "values": {"sites": {"C1": {"Vzz_1e21_V_per_m2": -3.33, "asymmetry": 0.82}, "C2": {"Vzz_1e21_V_per_m2": 3.01, "asymmetry": 0.15}, "C3": {"Vzz_1e21_V_per_m2": 1.72, "asymmetry": 0.65}, "C4": {"Vzz_1e21_V_per_m2": 3.77, "asymmetry": 0.79}, "C5": {"Vzz_1e21_V_per_m2": 2.91, "asymmetry": 0.0}, "C6": {"Vzz_1e21_V_per_m2": -2.85, "asymmetry": 0.14}, "C7": {"Vzz_1e21_V_per_m2": 4.23, "asymmetry": 0.03}, "C8": {"Vzz_1e21_V_per_m2": 4.02, "asymmetry": 0.04}, "C9": {"Vzz_1e21_V_per_m2": 3.01, "asymmetry": 0.16}, "C10": {"Vzz_1e21_V_per_m2": 2.55, "asymmetry": 0.32}, "C11": {"Vzz_1e21_V_per_m2": 3.55, "asymmetry": 0.42}, "C12": {"Vzz_1e21_V_per_m2": 3.52, "asymmetry": 0.42}, "H1": {"Vzz_1e21_V_per_m2": 2.87, "asymmetry": 0.05, "isotope": "2H", "quadrupole_coupling_size_MHz": 0.198, "highest_NQR_line_MHz": 0.151}, "H2": {"Vzz_1e21_V_per_m2": 2.49, "asymmetry": 0.22, "isotope": "2H", "quadrupole_coupling_size_MHz": 0.172, "highest_NQR_line_MHz": 0.138}, "H3": {"Vzz_1e21_V_per_m2": 2.86, "asymmetry": 0.06, "isotope": "2H", "quadrupole_coupling_size_MHz": 0.198, "highest_NQR_line_MHz": 0.151}, "H4": {"Vzz_1e21_V_per_m2": 2.59, "asymmetry": 0.08, "isotope": "2H", "quadrupole_coupling_size_MHz": 0.179, "highest_NQR_line_MHz": 0.138}, "H5": {"Vzz_1e21_V_per_m2": 2.62, "asymmetry": 0.04, "isotope": "2H", "quadrupole_coupling_size_MHz": 0.181, "highest_NQR_line_MHz": 0.138}, "H6": {"Vzz_1e21_V_per_m2": 2.82, "asymmetry": 0.08, "isotope": "2H", "quadrupole_coupling_size_MHz": 0.195, "highest_NQR_line_MHz": 0.15}, "H7": {"Vzz_1e21_V_per_m2": 2.68, "asymmetry": 0.08, "isotope": "2H", "quadrupole_coupling_size_MHz": 0.185, "highest_NQR_line_MHz": 0.142}, "H8": {"Vzz_1e21_V_per_m2": 2.41, "asymmetry": 0.21, "isotope": "2H", "quadrupole_coupling_size_MHz": 0.166, "highest_NQR_line_MHz": 0.133}, "H9": {"Vzz_1e21_V_per_m2": 2.94, "asymmetry": 0.06, "isotope": "2H", "quadrupole_coupling_size_MHz": 0.203, "highest_NQR_line_MHz": 0.156}, "H10": {"Vzz_1e21_V_per_m2": 2.69, "asymmetry": 0.07, "isotope": "2H", "quadrupole_coupling_size_MHz": 0.186, "highest_NQR_line_MHz": 0.142}, "H11": {"Vzz_1e21_V_per_m2": 2.78, "asymmetry": 0.07, "isotope": "2H", "quadrupole_coupling_size_MHz": 0.192, "highest_NQR_line_MHz": 0.147}, "O1": {"Vzz_1e21_V_per_m2": 18.4, "asymmetry": 0.97, "isotope": "17O", "quadrupole_coupling_size_MHz": 11.4, "highest_NQR_line_MHz": 3.03}, "O2": {"Vzz_1e21_V_per_m2": -14.9, "asymmetry": 0.28, "isotope": "17O", "quadrupole_coupling_size_MHz": 9.21, "highest_NQR_line_MHz": 2.72}, "O3": {"Vzz_1e21_V_per_m2": -14.7, "asymmetry": 0.29, "isotope": "17O", "quadrupole_coupling_size_MHz": 9.12, "highest_NQR_line_MHz": 2.69}, "N1": {"Vzz_1e21_V_per_m2": -5.36, "asymmetry": 0.65, "isotope": "14N", "quadrupole_coupling_size_MHz": 2.65, "highest_NQR_line_MHz": 2.42}, "N2": {"Vzz_1e21_V_per_m2": -5.13, "asymmetry": 0.71, "isotope": "14N", "quadrupole_coupling_size_MHz": 2.53, "highest_NQR_line_MHz": 2.35}, "Cl": {"Vzz_1e21_V_per_m2": 34.9, "asymmetry": 0.12, "Vzz_axis": "towards a neighbouring C", "isotope": "35Cl", "quadrupole_coupling_size_MHz": 68.9, "highest_NQR_line_MHz": 34.6}}}, "ground_state": {"method": "r²SCAN+rVV10", "program": "dft", "energy_above_hull_meV_per_atom": 276, "magnetic_order": "none"}, "notes_on_the_results": {"notes": ["By Löwdin's projections, Cl's p orbital along the axis of Vzz holds 1.29 electrons, and the two across it 1.94 each on average. These counts move charge from anions to cations, so they compare only between sites with like neighbours, and to about 0.03 electron. In our tests such counts followed large changes of a gradient, but not always those of about 10%.", "Where the asymmetry is near 1, Vzz's sign and axis say little.", "The remaining notes are on the crystal's structure and ground state.", "In our tests on crystals of molecules, so narrow a gap in r²SCAN+rVV10 was typically 25 to 40% narrower than HSE06's, which may itself be too narrow."]}, "run_times": {"this_property": ["r²SCAN+rVV10 single point with electric field gradients (58 atoms, 96 k-points): 26 s on 16 vCPUs (Intel Xeon).", "r²SCAN+rVV10 single point (58 atoms, 96 k-points): 65 s on 16 vCPUs (Intel Xeon).", "Together these used 24 vCPU-minutes."]}}